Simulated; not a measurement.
{"formula": "CsRbCu2F8", "space_group": "I-4", "property": "orbital make-up of the electronic states", "method": {"name": "r²SCAN, with Löwdin's projections of the states", "program": "our DFT code", "known_error": "In our tests on 61 crystals, our DFT code and VASP agreed within 0.05 eV on a centre and 1 point on a share nine times in ten, but another choice of orbitals often changes a share by 10 to 60% of itself, and typically moves a centre by 0.1 eV, or by 0.3 for an early metal's d and 0.7 for a metal's p."}, "notes": ["Our DFT code projects the states on free atoms' orbitals, made orthogonal by Löwdin's method, and our own script averages over energy, so counts and shares are approximate.", "A shell's centre is the mean energy of the middle 80% of its filled states, over all its element's atoms, and its marks are the means around their 10% and 90% points. Its count includes its share of the bonds, so a formally empty shell has one too.", "What a shell has below the lowest energy that is counted, as in the 2s bands of N, O and F, is left out, so its count can be short.", "Energies are from the valence-band top, and states are counted down to −12 eV, or −17 for Cs 5p and Rb 4p. A shell may have gaps between its marks, so its centre is a mean and needn't be a level. Weight in a distant band can pull a mark far out, and the centre too.", "The shares of the highest filled and the lowest empty state are means over any states that are degenerate with them. Those within 0.3 eV can differ, since a flatter band nearby can outweigh that state.", "The rest of the states lies in shells that aren't named, such as most elements' outer s, or in no orbital, as between the atoms. Most metals' empty p shells aren't projected on, so their neighbours' counts and shares take in part of that weight.", "The empty d shell of Cs isn't projected on, so the other atoms' shares take in part of that weight.", "These states are calculated without spin–orbit coupling, which would split Cs 5p and Rb 4p.", "The remaining notes are on the crystal's structure and ground state.", "In our tests on oxides and fluorides of Cu or Ag that is beyond divalent, the gap in r²SCAN was typically 45 to 65% narrower than HSE06's, which may itself be too wide."], "structure": {"cell": {"a": 6.037, "c": 10.808}, "sites": [["Cs", "2a", 0, 0, 0], ["Rb", "2c", 0, 0.5, 0.25], ["Cu", "2b", 0, 0, 0.5], ["Cu", "2d", 0, 0.5, 0.75], ["F", "8g", 0.0038, 0.2897, 0.4929], ["F", "8g", 0.0791, 0.7792, 0.7526]], "relaxed_in": "r²SCAN", "starting_structure": "a calculated one from the Alexandria database"}, "values": {"filled_shells": {"Cs 5p": {"electrons_per_atom": 6.0, "centre_eV": -4.45, "lower_mark_eV": -4.9, "upper_mark_eV": -3.1}, "Rb 4p": {"electrons_per_atom": 6.0, "centre_eV": -7.11, "lower_mark_eV": -7.2, "upper_mark_eV": -6.7}, "Cu 3d": {"electrons_per_atom": 8.8, "centre_eV": -2.05, "lower_mark_eV": -4.5, "upper_mark_eV": -0.1}, "F 2p": {"electrons_per_atom": 5.6, "centre_eV": -1.91, "lower_mark_eV": -4.3, "upper_mark_eV": -0.3}}, "shares_within_0.3_eV_of_the_valence_band_top_percent": {"F 2p": 54, "Cu 3d": 44, "the rest": 2}, "shares_within_0.3_eV_of_the_conduction_band_bottom_percent": {"F 2p": 50, "Cu 3d": 47, "the rest": 3}, "shares_of_the_highest_filled_state_percent": {"F 2p": 59, "Cu 3d": 40, "the rest": 1}, "shares_of_the_lowest_empty_state_percent": {"Cu 3d": 51, "F 2p": 45, "the rest": 4}}, "ground_state": {"method": "r²SCAN", "program": "our DFT code", "energy_above_hull_meV_per_atom": 57, "magnetic_order": "none"}, "notes_on_the_results": {"notes": ["Cs 5p nowhere holds most of the states, so it has no band of its own. The highest energy at which Rb 4p holds most of the states is −7.06 eV, and the next band begins 1.90 eV above that."]}, "run_times": {"this_property": ["Our DFT code, r²SCAN single point with density of states (12 atoms, 5×5×5 k-mesh, 11×11×11 k-mesh for the density of states): 53 s on 16 vCPUs (Intel Xeon)."]}}